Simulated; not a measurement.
{"formula": "BaPdTeO6", "space_group": "P312", "property": "Raman spectrum", "method": {"name": "harmonic modes at Γ, from force constants, Born charges and Raman tensors by perturbation theory in r²SCAN, with Placzek's formula for a powder's areas at 532 nm and 300 K, off resonance", "program": "The DFT code, with our own scripts for the modes, their symmetries and their areas", "known_error": "In our tests on 40 insulators, half of 110 measured Raman lines were met within 1.4%, and nine in ten within 7%; the line of largest area was the one that is measured strongest in 8 of 10 crystals (whose spectra we took from memory), and no efficiency was set against a measured one."}, "notes": ["Strongest means of largest area. Widths aren't calculated, and a narrow line may stand taller.", "Only a few kinds of bond are examined in naming a mode's motion, so it may also stretch others.", "The values leave out spin–orbit coupling.", "The remaining notes are on the crystal's structure and ground state.", "In our tests on compounds of Rh, Ir, Pd, Pt or Au with oxygen or a halogen, the gap in r²SCAN was typically 30 to 50% narrower than HSE06's, which may itself be too wide."], "caution": "Some of these results are doubtful; see the notes after them.", "values": {"lines_allowed_by_symmetry": 11, "strongest_line_cm-1": 584, "strongest_line_percent_of_area": 42, "strongest_line_efficiency_1e-9_per_cm_per_sr": 990, "total_efficiency_1e-9_per_cm_per_sr": 2400, "lines": [{"frequency_cm-1": 92, "symmetry": "E", "area_percent_of_strongest": "<1", "kinetic_energy_and_motion": "Ba 70%"}, {"frequency_cm-1": 215, "symmetry": "E", "area_percent_of_strongest": 7, "kinetic_energy_and_motion": "O 98%"}, {"frequency_cm-1": 309, "symmetry": "A1", "area_percent_of_strongest": 2, "kinetic_energy_and_motion": "O 100%"}, {"frequency_cm-1": 313, "symmetry": "E", "area_percent_of_strongest": 3, "kinetic_energy_and_motion": "O 52%, Te 39%"}, {"frequency_cm-1": 323, "symmetry": "E", "area_percent_of_strongest": 16, "kinetic_energy_and_motion": "O 49%, Pd 40%"}, {"frequency_cm-1": 491, "symmetry": "E", "area_percent_of_strongest": "<1", "kinetic_energy_and_motion": "O 82%, Pd 16%; stretches Pd–O"}, {"frequency_cm-1": 549, "symmetry": "E", "area_percent_of_strongest": 68, "kinetic_energy_and_motion": "O 99%; stretches Pd–O"}, {"frequency_cm-1": 571, "symmetry": "E", "area_percent_of_strongest": 3, "kinetic_energy_and_motion": "O 96%; stretches Te–O"}, {"frequency_cm-1": 584, "symmetry": "A1", "area_percent_of_strongest": 100, "kinetic_energy_and_motion": "O 100%; stretches Pd–O"}, {"frequency_cm-1": 662, "symmetry": "E", "area_percent_of_strongest": 6, "kinetic_energy_and_motion": "O 94%; stretches Te–O"}, {"frequency_cm-1": 669, "symmetry": "A1", "area_percent_of_strongest": 34, "kinetic_energy_and_motion": "O 100%; stretches Te–O"}], "optical_modes_by_where_symmetry_allows_them": {"Raman": "3A1", "infrared": "5A2", "Raman and infrared": "8E"}, "mean_electronic_permittivity": 4.42}, "structure": {"cell": {"a": 5.22, "c": 5.841}, "sites": [["Ba", "1a", 0, 0, 0], ["Pd", "1d", "1/3", "2/3", 0.5], ["Te", "1f", "2/3", "1/3", 0.5], ["O", "6l", 0.3798, 0.0095, 0.6873]], "relaxed_in": "r²SCAN", "starting_structure": "a calculated one from the Alexandria database"}, "ground_state": {"method": "r²SCAN", "program": "dft", "energy_above_hull_meV_per_atom": 0, "magnetic_order": "none"}, "notes_on_the_results": {"notes": ["The line at 549 cm⁻¹ is 68% as strong as the strongest, so the calculation's error could make them change places.", "In the vibration at 584 cm⁻¹, with the largest move of an atom taken as 0.1 Å, the first-order changes of length include +0.05 Å for Te–O (1.94 Å long), −0.09 Å for Pd–O (2.01 Å long) and +0.03 Å for Ba–O (2.68 Å long).", "With a least direct gap of only 2.01 eV in r²SCAN, the Raman strengths are rough, and in our test a gap of 1.2 eV gave ZnO the wrong strongest line. They grow fast as a gap narrows, so any error in the gap shows in them, and a laser of 2.33 eV that is near the real gap, or above it, gives other strengths, by resonance.", "Polar modes are given at their transverse frequencies, with only the Raman area that is scattered within about 15 cm⁻¹ of those. Their longitudinal and oblique waves scatter at other frequencies, up to 678 cm⁻¹, and are left out of the lines, the total and the shares.", "A separate calculation of its harmonic spectrum, by frozen waves, found no imaginary mode at its own wavevectors."]}, "run_times": {"this_property": ["r²SCAN DFPT Γ-point phonons, permittivity and Born charges with their ground state (9 atoms, 5×5×5 k-mesh, further k-points of its own for the field's response): 25 s on 16 vCPUs (AMD EPYC).", "r²SCAN DFPT Raman tensors and χ⁽²⁾ with their ground state (9 atoms, 100 k-points, further k-points of its own for the field's response): 42 s on 16 vCPUs (AMD EPYC).", "Together these used 18 vCPU-minutes."]}}